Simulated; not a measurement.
{"formula": "Cs3AcF7", "space_group": "Cm", "property": "magnetic ground state among collinear orders", "method": {"name": "r²SCAN", "program": "dft", "known_error": "On insulators without a U in our tests, it told rightly whether a magnet has a net moment or is an antiferromagnet in 124 of 135, missed measured ordered moments by 0.4 μB on average, and gave an order to 9 of 22 that really have none."}, "notes": ["The moments are spins alone, and a site's is that within a sphere whose radius is about 0.4 of its atom's shortest bond.", "A label such as F3 counts that element's sites, in the structure's order.", "The values with spin–orbit coupling rest on a further run, with no atom moved and the spins started along c. All the others leave it out.", "Where the moments lie on non-metals, the gap in r²SCAN can be far narrower than a hybrid functional's.", "With spin–orbit coupling a gap in r²SCAN is usually too narrow, so it needn't be nearer the real one than the gap without."], "caution": "Some of these results are doubtful; see the notes after them.", "structure": {"cell": {"a": 9.895, "b": 9.119, "c": 7.765, "beta": 125.4}, "sites": [["Cs", "2a", 0, 0, 0], ["Cs", "4b", 0.0142, 0.2766, 0.5494], ["Ac", "2a", 0.5184, 0, 0.0549], ["F", "2a", 0.3579, 0, 0.1979], ["F", "2a", 0.6709, 0, 0.9006], ["F", "2a", 0.7642, 0, 0.4416], ["F", "4b", 0.1503, 0.2722, 0.2809], ["F", "4b", 0.3669, 0.1949, 0.8082]], "relaxed_in": "r²SCAN", "starting_structure": "a calculated one from the Alexandria database"}, "values": {"magnetic_order": "ferromagnetic", "kind_of_order_is_decided_in_this_method": false, "net_moment_μB_per_formula_unit": 1.0, "magnetisation_T": 0.041, "site_moments_μB": {"F3": 0.47, "F4": 0.26}, "with_spin_orbit": {"sizes_of_spin_moments_μB": {"F": {"from": 0.0, "to": 0.46}}, "net_spin_moment_μB_per_formula_unit": 1.0}, "without_it_on_the_same_k_points": {"sizes_of_spin_moments_μB": {"F": {"from": 0.0, "to": 0.47}}, "net_spin_moment_μB_per_formula_unit": 1.0}}, "ground_state": {"method": "r²SCAN", "program": "dft", "energy_above_hull_meV_per_atom": 92}, "notes_on_the_results": {"notes": ["The lowest orders that were compared lie within 1 meV per magnetic atom of each other, so in this method the crystal would order only below about 10 K, if at all, unless other pairs of spins couple more strongly.", "The crystal's relaxation moved far from the starting structure.", "The magnetic order is undecided, since the lowest states are too close to rank with confidence. One of them has opposed spins and no net moment, and the values are for another.", "This is the lowest state found from 11 collinear starts. With the full k-points, and relaxed only where that promised a gain, the best other state, in which the share of pairs that are opposed is 2/3 of F4–F4 at 4.96 Å and none of F3–F4 at 5.86 Å, lies within 0.1 meV per magnetic atom of it. The atoms that count as magnetic here are 3/7 of the F."]}}